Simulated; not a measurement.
{"material": "amorphous SiO₂/largely crystalline HfO₂ with an oxide layer of 50% Be and 50% Ho, at 10.9×10¹⁴ cations/cm²", "family": "thinner and thicker dipole layers between amorphous silica and largely crystalline hafnia", "design": {"dopant": "Ho", "codopant": "Be", "share": 50, "cations": 12}, "added_cations_1e14_per_cm2": {"Be": 5.44, "Ho": 5.44}, "method": "Learned potentials made this structure. NEP89 quenched the two films, and PET-MAD relaxed them, and then, with every mass set to 25 u, melted the middle of the stack at 5000 K, held it at 3200 K for 4.5 ps, cooled it to 1400 K in 9 ps and then to 100 K, and relaxed it. r²SCAN in our DFT code at 500 eV (PAW, Γ point, dipole correction) then relaxed it for up to 12 steps, towards 0.12 eV/Å. Atoms tagged 0 stayed where the potentials put them, and those tagged 2 moved as one body. The undoped stacks' and crystalline oxides' values were calculated beforehand in our DFT code, with the same PAW files. A threshold shift is the vacuum step of a blank, which is the same stack with a layer of HfO₂, less this stack's. The learned potential is poor for open 4f shells, so it melted Y in place of Ho, and only the DFT relaxation tells the two apart. There Ho is trivalent, with its 4f electrons held in the core, so their levels are left out of the gap. The blank's layer has as many cations as this one. What HSE06 adds to the blank is taken from a blank with eight. No cell was tested for whether bonds still join the silica to the hafnia.", "check_against_measurements": "At this dose the method failed its check. With La, Al and Y, mean shifts from the blank were 0.37 V off, where predicting no shift gives 0.29, though the three came out in the measured order. From the stack with no layer, which wasn't the check's zero, they were 0.20 V off. The measured values were interpolated or scaled from other doses, and the other elements and quantities are unchecked at this one. No measured shift was compared for Be. No measured shift was compared for Ho.", "limits": "There is no silicon channel, gate metal or fixed charge, and the layer was put at the interface by hand. The potentials have no explicit long-range electrostatics. PET-MAD's energies favour large dipoles more than r²SCAN's do, so it probably exaggerates differences between layers. The slab's free faces can set its gap. The melt's height is fixed by an assumed volume for each oxide, which the added thickness mostly repeats.", "note": "This is one small glass. Its step scatters from glass to glass by 0.6 to 1.2 V, depending on the layer, so only the mean of many is a prediction. A state's shares are as our DFT code divides it among the atoms, and another division would give other shares.", "caution": "Some of these results are doubtful; see the notes after them.", "zero_of_the_shifts": "The blank only adds HfO₂ to HfO₂, which should shift nothing, yet its vacuum step lies 0.41 ± 0.05 V from that of the stack with no layer, for an unknown cause. So the zero of these shifts is unsure by about that much, and those from the blank were mostly more negative than the measured ones. This layer's mean shift is negative from the blank and positive from the stack with no layer, so the calculation doesn't show which way it moves a threshold.", "threshold_shift_of_all_cells_V": {"mean": -0.375, "standard_error": 0.075, "cells": 128, "mean_from_the_stack_with_no_layer": 0.035}, "r2SCAN": {"vacuum_step_hafnia_less_silica_eV": -1.274, "slab_gap_eV": 3.964, "highest_filled_state_shares": {"O": 0.95, "Si": 0.0, "Hf": 0.02, "Ho": 0.02, "Be": 0.01}, "lowest_empty_state_shares": {"O": 0.4, "Si": 0.0, "Hf": 0.59, "Ho": 0.0, "Be": 0.0}, "threshold_shift_V": -0.572, "largest_force_left_eV_per_angstrom": 0.03, "dopants": {"Be": {"effective_coordination_number": 3.06, "oxygen_bond_angstrom": 1.567, "share_of_its_oxygens_on_Si": 0.35, "share_of_its_oxygens_on_Hf": 0.41}, "Ho": {"effective_coordination_number": 5.44, "oxygen_bond_angstrom": 2.257, "share_of_its_oxygens_on_Si": 0.43, "share_of_its_oxygens_on_Hf": 0.5}}, "Si_O_Si_bridges": 40, "oxygens_on_one_Si": 15, "O_O_bonds": 0}, "structure_from_the_learned_potentials": {"cell_angstrom": [10.5, 10.5, 29.0], "elements": "O O Si O O O O Si Si O O Si O O O Si O O Si Si Si O O Si O O O Si O O Si Si O O O O O Si Si O O O Si Si O O Si O O Si O O O O O O O O O Si O Si Si O O O O Si Si O O Si O Hf O Hf O Hf Hf O O Hf Hf O O O O Hf O O O O O O O Hf O Hf O Hf O Hf O O Hf O O Hf O O O Hf O Hf O O O O O Hf O O O Hf O O O O Hf Hf O Hf Hf Hf O O O Hf O O O O O Hf Ho O Be O O Ho Ho O Ho O Ho Be O Ho Be Be O Be Be O O O O O O O O", "tags": "011101000101001110010010000011001100010010101110111010100001101011110111112211121121222211222112111112122111222222221111121112121221121222211222111111111111111111111111111", "positions_angstrom": [[2.293, 9.936, 7.097], [8.135, 0.138, 9.788], [5.618, 6.545, 12.479], [3.212, 4.419, 10.999], [10.026, 10.475, 7.302], [8.517, 4.255, 13.832], [7.614, 9.796, 5.993], [3.198, 8.731, 6.503], [0.568, 2.601, 8.57], [10.436, 4.489, 16.388], [9.346, 1.275, 5.205], [10.15, 0.922, 13.298], [1.461, 1.271, 8.578], [9.196, 4.045, 5.337], [5.595, 0.422, 10.524], [6.651, 6.802, 9.615], [4.724, 5.209, 12.926], [6.15, 9.936, 8.149], [1.002, 10.329, 7.997], [9.722, 5.308, 13.501], [3.392, 6.002, 7.379], [3.493, 7.612, 7.656], [8.674, 1.153, 13.955], [0.441, 7.893, 5.702], [5.853, 1.203, 6.187], [0.282, 7.858, 7.344], [1.754, 5.787, 7.445], [6.083, 5.442, 6.644], [8.192, 6.387, 9.931], [6.67, 8.406, 9.948], [0.398, 6.431, 8.154], [9.341, 2.633, 6.126], [5.448, 2.992, 11.366], [3.734, 2.363, 9.579], [2.081, 8.043, 5.43], [0.166, 2.857, 7.028], [4.703, 9.292, 6.021], [3.071, 3.85, 9.489], [6.062, 10.117, 6.532], [10.09, 9.16, 5.121], [3.699, 2.851, 13.267], [6.029, 2.026, 8.648], [4.216, 3.872, 12.152], [9.2, 10.286, 5.897], [0.742, 9.537, 9.417], [1.49, 3.77, 9.166], [0.387, 9.42, 10.99], [9.614, 5.577, 7.559], [10.042, 0.386, 11.553], [5.233, 1.953, 10.059], [9.797, 2.272, 9.539], [6.267, 6.156, 8.087], [5.006, 7.893, 13.24], [4.55, 5.86, 6.178], [1.638, 9.26, 11.934], [10.116, 6.56, 5.191], [7.469, 5.895, 5.871], [5.995, 3.833, 6.648], [8.076, 2.392, 7.106], [6.652, 9.985, 9.653], [3.861, 9.327, 15.604], [9.087, 5.544, 5.982], [8.948, 1.331, 10.542], [3.85, 4.76, 8.349], [9.709, 8.303, 11.175], [9.746, 5.75, 11.958], [5.634, 6.35, 10.815], [9.55, 6.748, 10.737], [6.465, 2.39, 7.13], [8.047, 2.166, 11.513], [0.326, 6.5, 9.73], [6.532, 1.602, 16.991], [6.37, 4.663, 20.269], [8.188, 0.612, 19.69], [4.694, 0.451, 21.869], [8.186, 1.713, 23.448], [6.784, 2.801, 15.936], [1.166, 5.76, 19.732], [3.14, 3.374, 18.449], [6.432, 2.864, 23.877], [4.538, 9.816, 18.267], [6.278, 8.616, 18.07], [9.932, 4.299, 22.346], [10.068, 9.662, 20.153], [4.694, 5.701, 21.864], [9.939, 0.422, 23.822], [1.183, 0.456, 21.865], [4.688, 6.96, 23.445], [9.468, 8.417, 16.144], [2.551, 2.327, 16.895], [9.942, 8.114, 23.875], [8.19, 8.429, 22.062], [4.691, 8.428, 22.057], [4.469, 7.292, 18.108], [8.125, 4.392, 17.89], [4.687, 1.713, 23.448], [6.36, 9.723, 20.156], [4.77, 5.89, 19.716], [7.747, 9.075, 14.34], [3.398, 0.466, 16.723], [8.239, 9.396, 18.454], [1.184, 1.714, 23.447], [10.075, 1.665, 19.391], [1.183, 3.18, 22.056], [1.185, 6.964, 23.442], [2.93, 5.016, 15.369], [3.047, 4.538, 20.211], [9.898, 3.189, 17.755], [6.443, 0.423, 23.82], [4.686, 3.175, 22.053], [2.936, 5.671, 23.808], [9.939, 9.551, 22.349], [8.182, 5.706, 21.865], [2.935, 4.294, 22.343], [8.184, 3.18, 22.058], [1.178, 5.704, 21.862], [9.587, 7.018, 19.304], [4.565, 4.729, 18.019], [6.672, 6.972, 19.204], [5.816, 9.311, 14.61], [9.897, 4.596, 20.197], [2.936, 8.111, 23.874], [3.003, 1.71, 19.627], [4.924, 0.716, 19.822], [1.686, 7.313, 14.859], [6.437, 5.671, 23.821], [2.942, 6.996, 20.157], [6.436, 8.113, 23.879], [2.894, 8.373, 18.716], [6.442, 9.546, 22.351], [8.194, 0.456, 21.867], [1.229, 0.53, 19.724], [8.126, 5.539, 19.644], [6.435, 4.298, 22.348], [6.547, 1.744, 20.007], [9.934, 2.865, 23.875], [2.936, 0.422, 23.816], [8.188, 6.961, 23.449], [2.935, 2.863, 23.873], [1.455, 7.068, 18.122], [2.809, 9.7, 20.277], [1.188, 8.431, 22.051], [9.933, 5.672, 23.818], [2.939, 9.547, 22.348], [2.152, 9.25, 14.022], [9.135, 6.516, 14.507], [8.696, 8.002, 14.856], [1.258, 4.098, 18.524], [10.304, 1.819, 16.423], [0.184, 6.675, 16.343], [9.012, 0.012, 15.934], [2.854, 0.956, 14.779], [7.119, 2.485, 13.4], [5.032, 1.734, 17.712], [1.447, 3.077, 15.05], [1.982, 5.841, 14.508], [6.562, 0.081, 16.377], [4.714, 6.055, 16.134], [9.343, 8.539, 19.25], [7.571, 5.594, 14.35], [7.95, 1.576, 17.843], [7.248, 4.218, 16.54], [4.037, 1.476, 13.897], [0.764, 5.017, 13.912], [0.559, 2.201, 13.27], [5.426, 0.756, 13.878], [0.174, 10.181, 14.207], [1.868, 10.155, 17.894], [6.709, 5.317, 15.64], [6.104, 7.974, 16.222], [7.051, 6.298, 13.087]]}, "structure_after_r2SCAN": {"cell_angstrom": [10.5, 10.5, 29.0], "elements": "O O Si O O O O Si Si O O Si O O O Si O O Si Si Si O O Si O O O Si O O Si Si O O O O O Si Si O O O Si Si O O Si O O Si O O O O O O O O O Si O Si Si O O O O Si Si O O Si O Hf O Hf O Hf Hf O O Hf Hf O O O O Hf O O O O O O O Hf O Hf O Hf O Hf O O Hf O O Hf O O O Hf O Hf O O O O O Hf O O O Hf O O O O Hf Hf O Hf Hf Hf O O O Hf O O O O O Hf Ho O Be O O Ho Ho O Ho O Ho Be O Ho Be Be O Be Be O O O O O O O O", "tags": "011101000101001110010010000011001100010010101110111010100001101011110111112211121121222211222112111112122111222222221111121112121221121222211222111111111111111111111111111", "positions_angstrom": [[2.293, 9.936, 7.097], [8.155, 0.005, 9.732], [5.726, 6.353, 12.357], [3.255, 4.357, 11.018], [10.026, 10.475, 7.302], [8.642, 3.98, 13.62], [7.614, 9.796, 5.993], [3.198, 8.731, 6.503], [0.568, 2.601, 8.57], [10.635, 4.152, 16.102], [9.346, 1.275, 5.205], [10.256, 0.755, 13.15], [1.461, 1.271, 8.578], [9.196, 4.045, 5.337], [5.592, 0.373, 10.498], [6.671, 6.755, 9.586], [4.811, 5.071, 12.926], [6.15, 9.936, 8.149], [1.002, 10.329, 7.997], [9.858, 5.008, 13.295], [3.392, 6.002, 7.379], [3.493, 7.612, 7.656], [8.79, 0.94, 13.835], [0.441, 7.893, 5.702], [5.853, 1.203, 6.187], [0.282, 7.858, 7.344], [1.754, 5.787, 7.445], [6.083, 5.442, 6.644], [8.231, 6.413, 9.868], [6.578, 8.345, 9.964], [0.398, 6.431, 8.154], [9.341, 2.633, 6.126], [5.495, 2.922, 11.333], [3.737, 2.332, 9.565], [2.081, 8.043, 5.43], [0.166, 2.857, 7.028], [4.703, 9.292, 6.021], [3.086, 3.827, 9.491], [6.062, 10.117, 6.532], [10.09, 9.16, 5.121], [3.758, 2.668, 13.203], [6.029, 2.026, 8.648], [4.269, 3.75, 12.136], [9.2, 10.286, 5.897], [0.71, 9.47, 9.346], [1.498, 3.757, 9.182], [0.431, 9.307, 10.916], [9.614, 5.577, 7.559], [10.096, 0.266, 11.436], [5.236, 1.905, 10.036], [9.785, 2.219, 9.498], [6.267, 6.156, 8.087], [5.143, 7.737, 13.006], [4.55, 5.86, 6.178], [1.769, 9.134, 11.722], [10.116, 6.56, 5.191], [7.469, 5.895, 5.871], [5.995, 3.833, 6.648], [8.076, 2.392, 7.106], [6.642, 9.918, 9.65], [4.068, 9.005, 15.306], [9.087, 5.544, 5.982], [8.975, 1.208, 10.46], [3.85, 4.76, 8.349], [9.769, 8.195, 11.224], [9.802, 5.526, 11.78], [5.678, 6.148, 10.721], [9.587, 6.669, 10.705], [6.465, 2.39, 7.13], [8.047, 2.001, 11.426], [0.386, 6.496, 9.719], [6.759, 1.267, 16.729], [6.613, 4.254, 19.881], [8.463, 0.21, 19.334], [4.947, 0.009, 21.477], [8.439, 1.271, 23.056], [6.964, 2.479, 15.69], [1.406, 5.361, 19.332], [3.437, 2.994, 18.088], [6.685, 2.422, 23.485], [4.761, 9.45, 17.904], [6.509, 8.25, 17.733], [10.185, 3.856, 21.953], [10.328, 9.234, 19.765], [4.947, 5.258, 21.471], [10.192, -0.02, 23.43], [1.436, 0.014, 21.472], [4.941, 6.518, 23.053], [9.775, 8.115, 15.854], [2.86, 2.013, 16.506], [10.195, 7.671, 23.483], [8.443, 7.987, 21.67], [4.944, 7.985, 21.664], [4.728, 6.93, 17.761], [8.337, 4.03, 17.557], [4.94, 1.271, 23.056], [6.587, 9.298, 19.763], [5.029, 5.497, 19.338], [7.972, 8.806, 14.111], [3.599, 0.118, 16.412], [8.494, 9.01, 18.077], [1.437, 1.271, 23.054], [10.316, 1.267, 19.092], [1.436, 2.738, 21.663], [1.438, 6.522, 23.05], [3.028, 4.769, 15.144], [3.332, 4.128, 19.835], [10.128, 2.854, 17.475], [6.696, -0.02, 23.427], [4.939, 2.732, 21.661], [3.189, 5.229, 23.415], [10.192, 9.108, 21.956], [8.435, 5.264, 21.472], [3.188, 3.852, 21.95], [8.437, 2.737, 21.665], [1.431, 5.262, 21.47], [9.858, 6.618, 18.924], [4.812, 4.388, 17.618], [6.921, 6.582, 18.842], [6.028, 9.062, 14.361], [10.138, 4.167, 19.783], [3.189, 7.669, 23.481], [3.238, 1.303, 19.24], [5.162, 0.316, 19.459], [1.881, 7.047, 14.5], [6.69, 5.229, 23.429], [3.18, 6.592, 19.776], [6.689, 7.67, 23.486], [3.128, 7.976, 18.339], [6.695, 9.104, 21.958], [8.447, 0.013, 21.474], [1.479, 0.139, 19.351], [8.365, 5.164, 19.279], [6.688, 3.856, 21.955], [6.809, 1.307, 19.67], [10.187, 2.422, 23.483], [3.189, -0.021, 23.423], [8.441, 6.518, 23.057], [3.188, 2.42, 23.481], [1.71, 6.666, 17.736], [3.051, 9.29, 19.898], [1.442, 7.988, 21.659], [10.186, 5.23, 23.425], [3.192, 9.104, 21.956], [2.289, 9.017, 13.767], [9.268, 6.207, 14.309], [8.919, 7.724, 14.62], [1.537, 3.69, 18.168], [10.587, 1.478, 16.177], [0.441, 6.332, 15.981], [9.232, -0.307, 15.703], [2.963, 0.595, 14.469], [7.208, 2.255, 13.326], [5.27, 1.402, 17.453], [1.644, 2.833, 14.811], [2.169, 5.576, 14.185], [6.776, -0.252, 16.123], [4.882, 5.752, 15.794], [9.61, 8.143, 18.838], [7.727, 5.337, 14.139], [8.213, 1.218, 17.513], [7.417, 3.89, 16.272], [4.147, 1.225, 13.693], [0.915, 4.767, 13.658], [0.645, 2.041, 13.078], [5.562, 0.564, 13.729], [0.318, 9.975, 13.97], [2.08, 9.766, 17.527], [6.85, 4.978, 15.383], [6.31, 7.641, 15.873], [7.169, 6.084, 12.918]]}, "notes_on_the_results": {"known_limit": "Where our DFT code holds a lanthanide's 4f shell in the core, it uses pslibrary's PAW files with an added f projector. That projector was set by agreement with VASP, so a repeat in VASP isn't wholly independent. "}, "run_times": ["melt and quench of 2 cells with the learned potential PET-MAD, 64 runs (171 atoms): 2,297 to 5,352 s each on 4 vCPUs (AMD EPYC, Intel Xeon).", "r²SCAN relaxation in our DFT code, 128 runs (171 atoms): 134 to 730 s each on 16 vCPUs (AMD EPYC, Intel Xeon).", "HSE06 single point in our DFT code, 4 runs (171 atoms): 404 to 484 s each on 16 vCPUs (AMD EPYC)."]}